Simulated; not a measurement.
{"formula": "CaYAuTe3", "space_group": "P2_1/m", "property": "spin–orbit splittings at the band edges", "method": {"name": "r²SCAN with spin–orbit coupling", "program": "dft", "known_error": "In our tests on 11 semiconductors with no atom heavier than tellurium, r²SCAN's split-off energies were typically 5% under the measured ones (in Carrier and Wei, arXiv:cond-mat/0403409), while its gaps are usually too narrow, and its spin splittings have had only one test against measurement (Sakano et al., arXiv:1205.3005)."}, "notes": ["The bands, and so the gap, were made self-consistent with spin–orbit coupling, with no atom moved.", "The crystal has an inversion, which with time reversal keeps every level twofold, so no band's spins are split.", "Coordinates of k are in the reciprocal axes of the conventional cell.", "The remaining notes are on the crystal's structure and ground state.", "Without spin–orbit coupling, a narrow gap in r²SCAN+rVV10 of a compound of Sb, Te, Hg or Tl can be too wide as well as too narrow."], "structure": {"cell": {"a": 8.352, "b": 4.255, "c": 10.148, "beta": 103.1}, "sites": [["Ca", "2e", 0.209, 0.25, 0.2808], ["Y", "2e", 0.6814, 0.25, 0.1737], ["Au", "2e", 0.0927, 0.25, 0.586], ["Te", "2e", 0.0659, 0.25, 0.8524], ["Te", "2e", 0.5881, 0.25, 0.8557], ["Te", "2e", 0.7128, 0.25, 0.4776]], "relaxed_in": "r²SCAN+rVV10", "starting_structure": "a calculated one from the Open Quantum Materials Database"}, "values": {"r²SCAN_gap_without_the_coupling_eV": 0.45, "r²SCAN_gap_with_the_coupling_eV": 0.36, "valence_top_at": "Γ", "conduction_bottom_at": "zone-boundary point k = (0, 0, 0.5)", "valence_spin_splitting_meV": 0, "valence_spin_splitting_coefficient_α_eV_Å": 0, "conduction_spin_splitting_meV": 0, "conduction_spin_splitting_coefficient_α_eV_Å": 0}, "ground_state": {"method": "r²SCAN+rVV10", "program": "dft", "energy_above_hull_meV_per_atom": 32, "magnetic_order": "none"}, "notes_on_the_results": {"notes": ["Without the coupling, neither edge is a threefold level that lies clear of the other bands, so no split-off energy is given."]}, "run_times": {"this_property": ["r²SCAN single point, 2 runs (12 atoms): 12 s (30 k-points) and 26 s (120 k-points) on 4 vCPUs (AMD EPYC).", "r²SCAN single point with band energies (12 atoms, 60 k-points, bands at 120 k-points): 17 s on 16 vCPUs (AMD EPYC).", "r²SCAN single point with band energies, 3 runs (12 atoms, 60 k-points): from 20 s to 22 s (both of those: bands at 10 k-points) on 4 vCPUs (AMD EPYC), summing to 63 s.", "r²SCAN+SOC single point with band energies (12 atoms, 48 k-points, with a search for the band edges over many further k-points): 30 s on 16 vCPUs (AMD EPYC).", "Together these used 19 vCPU-minutes."]}}